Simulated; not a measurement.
{"formula": "Bi2MgSnO6", "space_group": "R3", "property": "relaxed structure and formation energy", "method": {"name": "r²SCAN", "program": "dft", "known_error": "On oxides and halides in our tests, it missed measured formation enthalpies by 0.07 eV per atom and volumes by 1% on average. Its competing phases and elements may have used one too. Put on one zero, their energies agreed within 0.13 meV per atom in nine of ten, but about one magnetic run in fifty ended in another state."}, "notes": ["A learned potential took the relaxation's first steps, and DFT finished it. No distortion of lower symmetry was looked for, except any that an order of spins or orbitals brings, so the crystal may be unstable against one.", "The values with spin–orbit coupling rest on a further run, with no atom moved. All the others leave it out. In our tests on four compounds of Pb, formation energies lay 0.12 eV per atom below measured enthalpies on average without the coupling, and 0.03 below with it.", "The hull is built from a list of measured and predicted phases of these elements, in the same method. Most of those were relaxed by a learned potential and then loosely by DFT, which in a few left the potential's cell as it was.", "Without spin–orbit coupling, which lowers free atoms of Tl, Pb, Bi and Po, the cohesive energy is too high.", "A label such as Bi1 counts that element's sites, in the structure's order.", "Our list of phases has no other structure of this formula, so none was compared.", "With spin–orbit coupling a gap in r²SCAN is usually too narrow, so it needn't be nearer the real one than the gap without."], "structure": {"cell": {"a": 5.7, "c": 14.234}, "sites": [["Bi", "3a", 0, 0, 0], ["Bi", "3a", 0, 0, 0.5003], ["Mg", "3a", 0, 0, 0.2188], ["Sn", "3a", 0, 0, 0.7154], ["O", "9b", 0.1027, 0.3617, 0.2823], ["O", "9b", 0.1046, 0.7502, 0.7821]], "relaxed_in": "r²SCAN", "before_relaxation": {"source": "a calculated one, made by putting other elements into a structure from the Materials Project or the Crystallography Open Database and relaxing it with the learned potential PET-OMat", "space_group": "R3", "cell": {"a": 5.746, "c": 14.471}, "sites": [["Bi", "3a", 0, 0, 0], ["Bi", "3a", 0, 0, 0.5004], ["Mg", "3a", 0, 0, 0.2195], ["Sn", "3a", 0, 0, 0.7158], ["O", "9b", 0.0946, 0.361, 0.2831], ["O", "9b", 0.0968, 0.743, 0.783]]}}, "values": {"formation_energy_eV_per_atom": -1.783, "energy_above_hull_meV_per_atom": 31, "cohesive_energy_eV_per_atom": 4.44, "band_gap_eV": 3.54, "gap_is_direct": false, "least_direct_gap_eV": 3.78, "density_g_per_cm3": 8.17, "volume_Å3_per_atom": 13.35, "magnetic_order": "none", "formation_energy_with_spin_orbit_eV_per_atom": -1.688, "band_gap_with_spin_orbit_eV": 3.09, "least_direct_gap_with_spin_orbit_eV": 3.33, "dimensions_of_bonding": 3, "is_polar": true, "nearest_neighbours_Å": {"Sn–O": 2.03, "Mg–O": 2.05, "Bi–O": 2.27}, "neighbours": {"Bi1": "6 O (3 at 2.29 and 3 at 2.52 Å)", "Bi2": "6 O (3 at 2.27 and 3 at 2.55 Å)", "Mg": "6 O (3 at 2.05 and 3 at 2.17 Å) [MgO₆ octahedron, angles 79 to 102°]", "Sn": "6 O (3 at 2.03 and 3 at 2.12 Å) [SnO₆ octahedron, angles 80 to 100°]", "O1": "1 Mg at 2.05 Å, 1 Sn at 2.12 Å and 2 Bi at 2.27 and 2.52 Å", "O2": "1 Sn at 2.03 Å, 1 Mg at 2.17 Å and 2 Bi at 2.29 and 2.55 Å"}, "shortest_distances_of_other_pairs_Å": {"Bi–Sn": 3.06, "Bi–Mg": 3.12}, "lowest_mixture_of_other_formulas": [{"formula": "Bi2Sn2O7", "space_group": "Cc", "share_of_atoms": 0.55, "formation_energy_eV_per_atom": -1.634, "structure_is_from": "OQMD"}, {"formula": "Bi2O3", "space_group": "P2_1/c", "share_of_atoms": 0.25, "formation_energy_eV_per_atom": -1.284, "structure_is_from": "the Materials Project"}, {"formula": "MgO", "space_group": "Fm-3m", "share_of_atoms": 0.2, "formation_energy_eV_per_atom": -2.973, "structure_is_from": "the Materials Project"}], "energy_above_that_mixture_meV_per_atom": 31}, "notes_on_the_results": {"notes": ["Through its 6 O, Bi1 shares a face with 1 Mg, edges with 3 Sn, and corners with 6 Bi (Bi–O–Bi 114 to 116°) and 3 Mg. Through its 6 O, Bi2 shares a face with 1 Sn, edges with 3 Mg, and corners with 6 Bi (Bi–O–Bi 114 to 116°) and 3 Sn. Through its 6 O, Mg shares a face with 1 Bi, edges with 3 Bi, and corners with 3 Bi and 6 Sn. Through its 6 O, Sn shares a face with 1 Bi, edges with 3 Bi, and corners with 3 Bi and 6 Mg.", "The formation energy is relative to rhombohedral Bi, hcp Mg, grey Sn and O₂ molecules.", "No moments survive from a start with parallel spins.", "The band gap is indirect, from a point near k = (0.05, 0.16, 1.5) to the zone-boundary point k = (0, 0.5, 1). The least direct gap lies at a point near k = (0.01, 0.43, 1.02). Here k is in the reciprocal axes of the conventional cell.", "Without spin–orbit coupling, a wide gap in r²SCAN of an oxide of Bi is typically within about 10% of the measured edge of absorption."]}, "run_times": {"relaxation_and_ground_state": ["The learned potential PET-MAD, first guess at the structure, which DFT may not use (10 atoms): 17 s on 4 vCPUs (Intel Xeon).", "r²SCAN single point, 3 runs (10 atoms): from 8 s (4×4×4 k-mesh) to 16 s (7×7×7 k-mesh) on 4 vCPUs (AMD EPYC), summing to 36 s.", "r²SCAN relaxation (10 atoms, 4×4×4 k-mesh, 6 steps): 14 s on 4 vCPUs (AMD EPYC).", "r²SCAN single point with band energies, 3 runs (10 atoms, 4×4×4 k-mesh): from 8 s (bands at 38 k-points) to 22 s (bands at 90 k-points) on 4 vCPUs (AMD EPYC), summing to 43 s.", "r²SCAN+SOC single point with band energies, 2 runs (10 atoms, 4×4×4 k-mesh): 10 s (bands at 11 k-points) and 14 s (with a search for the band edges over many further k-points) on 16 vCPUs (AMD EPYC).", "Together these used 14 vCPU-minutes."]}}